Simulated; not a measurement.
{"formula": "KMnVS3", "space_group": "Cmcm", "property": "magnetic ordering temperature, exchange couplings and magnons", "method": {"name": "r²SCAN linear response, with a classical Monte Carlo", "program": "The DFT code and UppASD 6.0.2"}, "notes": ["These values belong to the calculated collinear order, which may well not be the real one, and another order would have others.", "The spins are turned slightly, with all the electrons free to relax, and the energy is mapped on E = −Σ J e·e over pairs of unit vectors, so a positive J favours parallel spins.", "The model leaves out anisotropy, which can hold a collinear order against a small gain.", "The Curie–Weiss temperature is much rougher than an ordering temperature, and can have the wrong sign where couplings compete.", "A coupling's neighbours are the number of such pairs that an atom of its first site has, on average.", "The remaining notes are on the crystal's structure and ground state.", "r²SCAN can choose the wrong magnetic order, or give one to a crystal that really has none."], "caution": "Some of these results are doubtful; see the notes after them.", "structure": {"cell": {"a": 3.714, "b": 14.333, "c": 9.546}, "sites": [["K", "4c", 0, 0.2529, 0.25], ["Mn", "4c", 0, 0.5308, 0.25], ["V", "4a", 0, 0, 0], ["S", "4c", 0, 0.9348, 0.25], ["S", "8f", 0, 0.3858, 0.5476]], "relaxed_in": "r²SCAN", "starting_structure": "a calculated one from the Alexandria database"}, "values": {"neel_temperature_K": null, "mean_field_temperature_K": null, "curie_weiss_temperature_K": -582, "model_keeps_the_order": false, "magnon_bandwidth_meV": null, "mean_spins_with_what_they_induce_μB": {"Mn": 4.38, "V": 1.97}, "chief_couplings": [{"pair": "Mn–V", "distance_Å": 3.06, "neighbours": 2, "spins": "opposed", "J_meV": -48.0}, {"pair": "Mn–V", "distance_Å": 3.06, "neighbours": 2, "spins": "parallel", "J_meV": 26.7}, {"pair": "Mn–V", "distance_Å": 6.08, "neighbours": 2, "spins": "opposed", "J_meV": -2.9}, {"pair": "Mn–V", "distance_Å": 6.08, "neighbours": 2, "spins": "parallel", "J_meV": -0.4}, {"pair": "Mn–V", "distance_Å": 7.41, "neighbours": 2, "spins": "opposed", "J_meV": 3.0}, {"pair": "Mn–V", "distance_Å": 7.41, "neighbours": 2, "spins": "parallel", "J_meV": 1.6}, {"pair": "Mn–Mn", "distance_Å": 3.71, "neighbours": 2, "spins": "opposed", "J_meV": -35.5}, {"pair": "Mn–Mn", "distance_Å": 4.85, "neighbours": 2, "spins": "opposed", "J_meV": -15.6}, {"pair": "Mn–Mn", "distance_Å": 6.11, "neighbours": 2, "spins": "parallel", "J_meV": -28.3}, {"pair": "Mn–Mn", "distance_Å": 6.11, "neighbours": 2, "spins": "parallel", "J_meV": 2.9}, {"pair": "Mn–Mn", "distance_Å": 8.11, "neighbours": 4, "spins": "half opposed", "J_meV": -0.17}, {"pair": "V–V", "distance_Å": 3.71, "neighbours": 2, "spins": "opposed", "J_meV": 17.2}]}, "ground_state": {"method": "r²SCAN", "program": "dft", "energy_above_hull_meV_per_atom": 61, "magnetic_order": "antiferromagnetic"}, "notes_on_the_results": {"notes": ["With all its spins parallel, the crystal lies 169 meV per spin above this order in r²SCAN, which is far more than in the model. So its spins don't follow the model, and none of these values can be relied on.", "In this calculation it is an insulator, with a gap of 0.20 eV. That is judged on a k-mesh, between whose points so narrow a gap may close.", "All of one atom's couplings add up to: Mn +208, V +118 meV. In such a sum each counts as positive where it favours this order. The model fades them out between 7 and 14 Å, and each sum is of the faded ones, though the chief couplings are given whole. Pairs that the crystal's symmetry relates have different couplings in this order, which no Heisenberg model on a rigid lattice would give. One cause may be that the order strains the cell, so that the pairs' lengths differ from those listed by up to 0.04 Å. The couplings are therefore averaged, and then add up to: Mn +56.5, V −33.8 meV. In the model, parallel spins lie 56 meV per spin above this order, with the structure held.", "Cooled in UppASD, the model ends in a spiral or canted state, 29 meV per spin below this order. That gain is 83.6% of the cooled state's energy. In that state the V–V pairs at 3.71 Å that are opposed in this order have a mean cosine of +1.00, and the Mn–Mn pairs at 6.11 Å that are parallel in this order have a mean cosine of −0.95. That is for the averaged couplings. With those that were calculated, a small turn lowers this order's energy.", "In a classical Monte Carlo (UppASD) the cooled state orders at 138 K, against 369 K in mean field. Since that state isn't the collinear order that was calculated, neither of its temperatures is given as a value. Couplings from small turns may not hold so far from the calculated order, so they suggest only that turning some spins would lower it. In one direction its order has next to no stiffness, since its layers or chains are hardly coupled or since couplings cancel, and a lone layer or chain of such spins never quite orders. So the Monte Carlo's figure is only an estimate: the temperature at which the order spreads across the finite sample that was simulated, or across one of its layers. Whether and where the real crystal orders would depend on its anisotropy and on quantum fluctuations, which are left out.", "The response is on a k-mesh of 60 points, with a smearing of 0.05 eV.", "With the same couplings, quantum spins that all had one S would have mean-field and Curie–Weiss temperatures (S + 1)/S times as large as these classical ones. But the model's moments differ in size, and if the real spins do too, no such factor holds.", "For Cr, Mn, Fe and Ni, r²SCAN's couplings are usually too strong (judging by Alaei et al., arXiv:2504.15764). Classical spins order too low, which partly hides that in the temperature.", "The remaining notes are on the crystal's structure and ground state.", "In its magnetic order, a distortion strains the crystal by up to 0.7% and shifts atoms by up to 0.04 Å, which is averaged out in the structure that is given.", "Calculated moments can open a gap as narrow as this crystal's in one that is really a metal, as r²SCAN's do in TaSe₂, though a real gap may also be wider."]}, "run_times": {"this_property": ["r²SCAN single point (24 atoms, 32 k-points, spin-polarised, light settings): 6 s on 16 vCPUs (AMD EPYC).", "r²SCAN single point with exchange couplings (24 atoms, 60 k-points, spin-polarised): 11 min on 16 vCPUs (Intel Xeon).", "UppASD, classical Heisenberg Monte Carlo temperature scan with the model's ground state (8 spins and 672 couplings per cell, supercells of some thousands of spins): 6.9 min on 2 vCPUs (AMD EPYC).", "Together these used 3.3 vCPU-hours."]}}